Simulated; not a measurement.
{"formula": "Ca3Al3NbSi2O14", "space_group": "P321", "property": "spin–orbit splittings at the band edges", "method": {"name": "r²SCAN with spin–orbit coupling", "program": "dft", "known_error": "In our tests on 11 semiconductors with no atom heavier than tellurium, r²SCAN's split-off energies were typically 5% under the measured ones (in Carrier and Wei, arXiv:cond-mat/0403409), while its gaps are usually too narrow, and its spin splittings have had only one test against measurement (Sakano et al., arXiv:1205.3005)."}, "notes": ["The bands, and so the gap, were made self-consistent with spin–orbit coupling, with no atom moved.", "Coordinates of k are in the reciprocal axes of the conventional cell.", "The remaining notes are on the crystal's structure and ground state.", "In a wide-gap oxide of Ti, V, Nb, Ta, Mo or W, the gap in r²SCAN is typically 0 to 15% below the measured edge of absorption, by our tests."], "structure": {"cell": {"a": 8.01, "c": 4.912}, "sites": [["Ca", "3e", 0.4232, 0, 0], ["Al", "3f", 0.7435, 0, 0.5], ["Nb", "1a", 0, 0, 0], ["Si", "2d", "1/3", "2/3", 0.4558], ["O", "2d", "1/3", "2/3", 0.7812], ["O", "6g", 0.0904, 0.2269, 0.7579], ["O", "6g", 0.155, 0.6835, 0.3197]], "relaxed_in": "r²SCAN", "starting_structure": "a calculated one from the Materials Cloud three-dimensional crystals database, as copied in the data set Massive Atomic Diversity"}, "values": {"r²SCAN_gap_without_the_coupling_eV": 4.47, "r²SCAN_gap_with_the_coupling_eV": 4.46, "valence_top_at": "near k = (0, 0, 0.33)", "conduction_bottom_at": "near k = (0.01, 0.01, 0)", "valence_spin_splitting_meV": 10, "conduction_spin_splitting_meV": 0, "conduction_spin_splitting_coefficient_α_eV_Å": "under 0.05"}, "ground_state": {"method": "r²SCAN", "program": "dft", "energy_above_hull_meV_per_atom": 17, "magnetic_order": "none"}, "notes_on_the_results": {"notes": ["Without the coupling, neither edge is a threefold level that lies clear of the other bands, so no split-off energy is given.", "Spins at the valence edge: the band's two branches lie 10 meV apart, with their spins along [0 0 1]. The edge is a valley away from the k-points at which time reversal makes them meet, so it has no Rashba coefficient.", "Spins at the conduction edge: the band's two branches lie within 1 meV of each other. Near Γ they have no splitting that is linear in k, or one with a coefficient under 0.05 eV Å."]}, "run_times": {"this_property": ["r²SCAN+SOC single point with band energies (23 atoms, 36 k-points, with a search for the band edges): 5.3 min on 16 vCPUs (AMD EPYC)."]}}